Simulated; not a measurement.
{"formula": "SnS2", "space_group": "I-42d", "property": "relaxed structure and formation energy", "method": {"name": "r²SCAN+rVV10", "program": "dft"}, "notes": ["The values with spin–orbit coupling rest on a further run, with no atom moved. All the others leave it out.", "The hull is built from a list of measured and predicted phases of these elements, in the same method. Most of those were relaxed by a learned potential and then loosely by DFT, which in a few left the potential's cell as it was.", "The formation energy is relative to grey Sn and orthorhombic S₈.", "The gap in r²SCAN+rVV10 is typically 20 to 30% too narrow, by our tests."], "values": {"formation_energy_eV_per_atom": -0.413, "energy_above_hull_meV_per_atom": 108, "cohesive_energy_eV_per_atom": 3.62, "band_gap_eV": 2.14, "gap_is_direct": true, "least_direct_gap_eV": 2.14, "density_g_per_cm3": 3.74, "volume_Å3_per_atom": 27.02, "magnetic_order": "none", "formation_energy_with_spin_orbit_eV_per_atom": -0.41, "band_gap_with_spin_orbit_eV": 2.14, "least_direct_gap_with_spin_orbit_eV": 2.14, "dimensions_of_bonding": 3, "is_polar": false, "nearest_neighbours_Å": {"Sn–S": 2.41}, "neighbours": {"Sn": "4 S at 2.41 Å [SnS₄ tetrahedron, angles 107 to 115°]", "S": "2 Sn at 2.41 Å (104° apart)"}, "shortest_distances_of_other_pairs_Å": {"Sn–Sn": 3.81}, "lowest_mixture_of_other_formulas": [{"formula": "Sn2S3", "space_group": "Pnma", "share_of_atoms": 0.833, "formation_energy_eV_per_atom": -0.523, "structure_is_from": "the Materials Project"}, {"formula": "S", "share_of_atoms": 0.167}], "energy_above_that_mixture_meV_per_atom": 22}, "measured": ["Measured on SnS2 (berndtite, P-3m1): band gap 2.1 eV.", "Measured on SnS2 (P-3m1): band gap 2.31 eV.", "Measured on SnS2 (P-3m1): band gap 2.2 eV (298 K, direct).", "Measured on SnS2 (P-3m1): cohesive energy 3.49 eV per atom (heats of formation).", "Measured on SnS2 (P-3m1): density 4.5 g/cm³ (288 to 298 K).", "Measured on SnS2 (α): density 4.5 g/cm³.", "Measured on SnS2 (P-3m1): formation enthalpy -40 kcal/mol, or -0.578 eV/atom (298 K).", "Measured on SnS2 (berndtite, P-3m1): formation enthalpy -36.7 kcal/mol.", "Measured on SnS2 (P-3m1): formation enthalpy -153 kJ/mol, or -0.529 eV per atom.", "Measured on SnS2 (P-3m1): smallest direct gap 2.88 eV (optical measurement).", "Measured on SnS2 (CdI2 type (C6), P-3m1): smallest direct gap 2.88 eV (direct transition, optical absorption)."], "structure": {"cell": {"a": 5.611, "c": 10.301}, "sites": [["Sn", "4a", 0, 0, 0], ["S", "8d", 0.2629, 0.25, 0.125]], "relaxed_in": "r²SCAN+rVV10", "before_relaxation": {"source": "a calculated one from the Open Quantum Materials Database", "space_group": "I-42d", "cell": {"a": 6.037, "c": 9.797}, "sites": [["Sn", "4a", 0, 0, 0], ["S", "8d", 0.2413, 0.25, 0.125]]}}, "notes_on_the_results": {"notes": ["DFT reaches this structure both by itself and after a learned potential has taken the relaxation's first steps. No distortion of lower symmetry was looked for, except any that an order of spins or orbitals brings, so the crystal may be unstable against one.", "Through its 4 S, Sn shares corners with 4 Sn (Sn–S–Sn 104°).", "The crystal lies 108 meV per atom above another structure of this formula, a measured one (COD 7038079) in space group P-3m1. That structure has a formation energy of −0.521 eV per atom and 23.1 Å³ per atom, and is listed with 3 atoms in its primitive cell. On its own mesh of k-points, that structure's gap is 1.8 eV in r²SCAN+rVV10.", "No moments survive from a start with parallel spins.", "The band gap is direct, at Γ."], "on_the_method": {"known_error": "On compounds with a large volume per atom in our tests, it missed measured formation enthalpies by 0.06 eV per atom and volumes by 1.7% on average. Its competing phases and elements may have used any of our builds. Put on one zero, their energies agreed within 0.13 meV per atom in nine of ten, but about one magnetic run in fifty ended in another state."}}, "run_times": {"relaxation_and_ground_state": ["The learned potential PET-MAD, first guess at the structure, which DFT may not use (6 atoms): 13 s on 4 vCPUs (Intel Xeon).", "r²SCAN+rVV10 single point, 4 runs (6 atoms): from 7 s (36 k-points) to 13 s (245 k-points) on 4 vCPUs (Intel Xeon), summing to 44 s.", "r²SCAN+rVV10 relaxation, 3 runs (6 atoms): from 7 s (36 k-points, 2 steps) to 18 s (75 k-points, 7 steps) on 4 vCPUs (Intel Xeon), summing to 41 s.", "r²SCAN+rVV10 single point with band energies, 2 runs (6 atoms, 75 k-points): 9 s (bands at 3 k-points) and 16 s (bands at 61 k-points) on 4 vCPUs (Intel Xeon).", "r²SCAN+rVV10+SOC single point with band energies (6 atoms, 36 k-points, bands at 9 k-points): 16 s on 4 vCPUs (Intel Xeon).", "Together these used 9.3 vCPU-minutes."]}}